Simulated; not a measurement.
{"formula": "NH4ScAs2O7", "space_group": "P2_1/c", "property": "point defect", "of": {"defect": "O vacancy", "site": ["O", "4e", 0.0054, 0.5153, 0.2749]}, "method": {"name": "HSE06 supercell at one k-point, with the atoms held where r²SCAN left them after a search in PBEsol, and corrected for its size", "program": "VASP 6.6.1, with our DFT code for the band gap and the permittivities, and pydefect 0.10.1 for the correction", "known_error": "Seven anion vacancies' levels were 0.5 eV from measured ones on average."}, "notes": ["Only the nearest neighbours are listed, so longer bonds may be left out.", "The remaining notes are on the crystal's structure and ground state.", "The gap in r²SCAN is typically 20 to 30% too narrow, by our tests."], "caution": "Some of these results are doubtful; see the notes after them.", "structure": {"cell": {"a": 7.826, "b": 10.795, "c": 8.851, "beta": 107.8}, "sites": [["N", "4e", 0.1793, 0.1552, 0.0542], ["H", "4e", 0.1075, 0.1221, 0.1264], ["H", "4e", 0.0989, 0.2122, -0.0314], ["H", "4e", 0.2113, 0.08, -0.0023], ["H", "4e", 0.2967, 0.1964, 0.1214], ["Sc", "4e", 0.238, 0.6055, 0.2591], ["As", "4e", 0.1321, 0.5937, 0.8298], ["As", "4e", 0.4411, 0.6332, 0.6915], ["O", "4e", 0.0054, 0.5153, 0.2749], ["O", "4e", 0.0822, 0.7315, 0.741], ["O", "4e", 0.1467, 0.5964, 0.019], ["O", "4e", 0.306, 0.6121, 0.5075], ["O", "4e", 0.3435, 0.5493, 0.8156], ["O", "4e", 0.3582, 0.0691, 0.776], ["O", "4e", 0.4591, 0.7199, 0.2565]], "relaxed_in": "r²SCAN", "starting_structure": "a measured one from the Crystallography Open Database"}, "values": {"host_band_gap_eV": 5.89, "stable_charges": [2, 0], "further_charges_may_be_stable": true, "transition_levels": [{"charges": "+2/0", "above_valence_band_eV": 2.29, "below_conduction_band_eV": 3.6}]}, "ground_state": {"method": "r²SCAN", "program": "our DFT code", "energy_above_hull_meV_per_atom": 20, "magnetic_order": "none"}, "notes_on_the_results": {"notes": ["The perfect crystal gains by a distortion that a defect or a carrier set off in another calculation, so it is probably unstable at 0 K, and these numbers are for the undistorted form.", "Charges from +2 to 0 were calculated, in a supercell of 120 atoms whose images lie 9.9 Å apart. There, at one mean-value k-point, away from Γ, VASP relaxed ten defect structures with PBEsol, and then, with r²SCAN, the best at each charge that the defect held. A relaxation stops, often at its first step in the second functional, once it is predicted to gain under 4 meV more in the first or 8 meV in the second, and that gain is counted. One that runs out of steps may have up to 50 meV left. The size correction (after Kumagai and Oba) uses a static permittivity of 7.8 to 8.7 by axis. Of two sites it is on the one that is lowest at a charge of +2, by 0.70 eV in PBEsol. Its other charges were started only there, and on another site its levels may differ. Of the seven sites that O has, only three were calculated.", "VASP then ran HSE06 on three of the defect's structures and on the perfect cell, with the atoms held. Those are the states that were stable in r²SCAN or might become so, and the hybrid hasn't tested any other charge. The valence-band top is the perfect cell's highest level, moved by r²SCAN's step from its k-point to the true top, and the gap of 5.9 eV is HSE06's by our DFT code.", "As the Fermi level rises through the gap, the defect's charge goes from +2 to 0. (+2/0) lies 2.29 eV above the valence-band top and 3.60 eV below the conduction-band bottom. It takes more than one electron at once (negative U), and there the charge +1 lies 0.81 eV higher. No negative state was found to be stable in the gap.", "Counting from the valence-band top, the study from r²SCAN's energies, in the same gap, has (+2/0) at 2.20 eV.", "At a charge of +2, one As atom nearby moves 1.3 Å away from the site, and then has 4 O at 1.63 to 1.81 Å. At a charge of 0, its nearest As (at first 1.67 Å away) moves about 0.25 Å inwards, and its nearest H (at first 1.83 Å away) moves about 0.4 Å outwards.", "At a charge of 0 at least one starting structure didn't settle, or rearranged the whole cell, and is left out. It didn't settle on every site, so a lower one may have been missed. No run was made at a negative charge, since the search stops where PBEsol shows no level of the defect's own for more electrons, so such a state isn't ruled out.", "HSE06 often makes so wide a gap too narrow, by a few tenths of an eV or, in the widest, by over 2 eV, so levels may lie further from one edge or both than is given, and one just inside the true gap may be missed.", "The remaining notes are on the crystal's structure and ground state.", "Learned potentials relaxed some other structures of this formula and put them higher, and DFT didn't calculate them, so one may still be lower."]}, "run_times": {"this_property": ["Our DFT code, r²SCAN single point, 2 runs (60 atoms): 6 s (16 k-points) and 25 s (60 k-points) on 16 vCPUs.", "Our DFT code, HSE06 single point (60 atoms, 8 k-points): 3.4 min on 32 vCPUs (Intel Xeon).", "Our DFT code, r²SCAN single point with band energies (60 atoms, 36 k-points, bands at 4 k-points): 23 s on 16 vCPUs (Intel Xeon).", "Our DFT code, r²SCAN DFPT Γ-point phonons, permittivity and Born charges with their ground state (60 atoms, 16 k-points, further k-points of its own for the field's response): 6.0 min on 16 vCPUs (Intel Xeon).", "pydefect, finite-size charge corrections, 10 runs: 2 to 3 s each on 4 vCPUs, summing to 25 s.", "Its runs, timed or not, include those on the perfect crystal, and the semilocal search for the defect's structures."]}}